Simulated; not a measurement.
{"formula": "Bi17W3O33", "space_group": "P1", "property": "electric field gradients and quadrupole couplings", "method": {"name": "r²SCAN+U (U = 3 eV on W)", "program": "dft", "known_error": "In our tests on 74 crystals, none a known magnet or with a U, 83 quadrupole couplings lay typically 10% from the measured ones, but small ones can be far off, and in four salts with nearly degenerate d orbitals Fe's Mössbauer splittings were mostly 1.6 to 3 times too large."}, "notes": ["The gradients are for atoms at rest. Vzz is the tensor's principal value of largest size. A coupling is the size of eQVzz/h, for the isotope's tabulated quadrupole moment Q (Stone, IAEA, INDC(NDS)-0833, 2021, and for Bi arXiv:2503.19488). A site's number counts its element's sites in the structure's order. The gradients are calculated with harder PAW data than usual, which can change the gradients at elements other than Bi by about a tenth.", "Spin–orbit coupling is left out, which can move the gradients at and beside Bi and W. In our tests it moved some heavy elements' by next to nothing, and Bi's in Bi₂Se₃ by over half.", "The gradients are those of the magnetic state, whose order, uneven filling of the orbitals or slight distortion can give a site a gradient or an asymmetry that the structure's symmetry forbids. Where it makes a site's atoms differ, the largest is given. An NQR line leaves out the hyperfine field of that order, which would split it.", "The remaining notes are on the crystal's structure and ground state.", "The gap in r²SCAN+U may be too narrow, but a U on Mo or W can also open a gap in a crystal that is really a metal.", "The magnetic orders were compared without spin–orbit coupling, which is strong on W, and can change which is lowest.", "r²SCAN+U can choose the wrong magnetic order, or give one to a crystal that really has none.", "A U can give moments to a compound with one d electron that really has none, as it does the metal SrVO₃, and VO₂, whose ions really pair."], "caution": "Some of these results are doubtful; see the notes after them.", "values": {"sites": {"Bi1": {"Vzz_1e21_V_per_m2": -39.6, "asymmetry": 0.22, "Vzz_axis": "at 41° to its shortest bond (to O)", "isotope": "209Bi", "quadrupole_coupling_size_MHz": 404, "highest_NQR_line_MHz": 67.0}, "Bi2": {"Vzz_1e21_V_per_m2": 29.2, "asymmetry": 0.96, "Vzz_axis": "at 79° to its shortest bond (to O)", "isotope": "209Bi", "quadrupole_coupling_size_MHz": 297, "highest_NQR_line_MHz": 45.6}, "Bi3": {"Vzz_1e21_V_per_m2": -52.9, "asymmetry": 0.16, "Vzz_axis": "at 41° to its shortest bond (to O)", "isotope": "209Bi", "quadrupole_coupling_size_MHz": 540, "highest_NQR_line_MHz": 89.8}, "Bi4": {"Vzz_1e21_V_per_m2": -16.6, "asymmetry": 0.06, "Vzz_axis": "at 32° to its shortest bond (to O)", "isotope": "209Bi", "quadrupole_coupling_size_MHz": 169, "highest_NQR_line_MHz": 28.2}, "Bi5": {"Vzz_1e21_V_per_m2": -51.6, "asymmetry": 0.69, "Vzz_axis": "at 20° to its shortest bond (to O)", "isotope": "209Bi", "quadrupole_coupling_size_MHz": 526, "highest_NQR_line_MHz": 84.2}, "Bi6": {"Vzz_1e21_V_per_m2": -44.5, "asymmetry": 0.2, "Vzz_axis": "at 26° to its shortest bond (to O)", "isotope": "209Bi", "quadrupole_coupling_size_MHz": 454, "highest_NQR_line_MHz": 75.4}, "Bi7": {"Vzz_1e21_V_per_m2": -27.7, "asymmetry": 0.89, "Vzz_axis": "at 42° to its shortest bond (to O)", "isotope": "209Bi", "quadrupole_coupling_size_MHz": 282, "highest_NQR_line_MHz": 43.9}, "Bi8": {"Vzz_1e21_V_per_m2": 12.7, "asymmetry": 0.72, "Vzz_axis": "at 81° to its shortest bond (to O)", "isotope": "209Bi", "quadrupole_coupling_size_MHz": 130, "highest_NQR_line_MHz": 20.7}, "Bi9": {"Vzz_1e21_V_per_m2": -45.7, "asymmetry": 0.63, "Vzz_axis": "at 53° to its shortest bond (to O)", "isotope": "209Bi", "quadrupole_coupling_size_MHz": 466, "highest_NQR_line_MHz": 75.2}, "Bi10": {"Vzz_1e21_V_per_m2": -36.2, "asymmetry": 0.81, "Vzz_axis": "at 36° to its shortest bond (to O)", "isotope": "209Bi", "quadrupole_coupling_size_MHz": 370, "highest_NQR_line_MHz": 58.3}, "Bi11": {"Vzz_1e21_V_per_m2": -19.5, "asymmetry": 0.62, "Vzz_axis": "at 21° to its shortest bond (to O)", "isotope": "209Bi", "quadrupole_coupling_size_MHz": 199, "highest_NQR_line_MHz": 32.2}, "Bi12": {"Vzz_1e21_V_per_m2": -63.2, "asymmetry": 0.48, "Vzz_axis": "at 54° to its shortest bond (to O)", "isotope": "209Bi", "quadrupole_coupling_size_MHz": 645, "highest_NQR_line_MHz": 105}, "Bi13": {"Vzz_1e21_V_per_m2": -37.9, "asymmetry": 0.3, "Vzz_axis": "at 15° to its shortest bond (to O)", "isotope": "209Bi", "quadrupole_coupling_size_MHz": 387, "highest_NQR_line_MHz": 64.0}, "Bi14": {"Vzz_1e21_V_per_m2": -44.8, "asymmetry": 0.14, "Vzz_axis": "at 31° to its shortest bond (to O)", "isotope": "209Bi", "quadrupole_coupling_size_MHz": 457, "highest_NQR_line_MHz": 76.1}, "Bi15": {"Vzz_1e21_V_per_m2": -58.4, "asymmetry": 0.77, "Vzz_axis": "at 36° to its shortest bond (to O)", "isotope": "209Bi", "quadrupole_coupling_size_MHz": 596, "highest_NQR_line_MHz": 94.4}, "Bi16": {"Vzz_1e21_V_per_m2": -41.0, "asymmetry": 0.21, "Vzz_axis": "at 38° to its shortest bond (to O)", "isotope": "209Bi", "quadrupole_coupling_size_MHz": 419, "highest_NQR_line_MHz": 69.5}, "Bi17": {"Vzz_1e21_V_per_m2": -163, "asymmetry": 0.32, "Vzz_axis": "at 84° to its shortest bond (to O)", "isotope": "209Bi", "quadrupole_coupling_size_MHz": 1667, "highest_NQR_line_MHz": 275}, "W1": {"Vzz_1e21_V_per_m2": -13.4, "asymmetry": 0.78}, "W2": {"Vzz_1e21_V_per_m2": 7.92, "asymmetry": 0.58}, "W3": {"Vzz_1e21_V_per_m2": 25.5, "asymmetry": 0.34}, "O1": {"Vzz_1e21_V_per_m2": 3.32, "asymmetry": 0.57, "isotope": "17O", "quadrupole_coupling_size_MHz": 2.05, "highest_NQR_line_MHz": 0.583}, "O2": {"Vzz_1e21_V_per_m2": -8.31, "asymmetry": 1.0, "isotope": "17O", "quadrupole_coupling_size_MHz": 5.15, "highest_NQR_line_MHz": 1.36}, "O3": {"Vzz_1e21_V_per_m2": -5.21, "asymmetry": 0.39, "isotope": "17O", "quadrupole_coupling_size_MHz": 3.22, "highest_NQR_line_MHz": 0.941}, "O4": {"Vzz_1e21_V_per_m2": -6.58, "asymmetry": 0.76, "isotope": "17O", "quadrupole_coupling_size_MHz": 4.08, "highest_NQR_line_MHz": 1.12}, "O5": {"Vzz_1e21_V_per_m2": -4.37, "asymmetry": 0.42, "isotope": "17O", "quadrupole_coupling_size_MHz": 2.7, "highest_NQR_line_MHz": 0.786}, "O6": {"Vzz_1e21_V_per_m2": 6.65, "asymmetry": 0.53, "isotope": "17O", "quadrupole_coupling_size_MHz": 4.12, "highest_NQR_line_MHz": 1.18}, "O7": {"Vzz_1e21_V_per_m2": 4.62, "asymmetry": 0.86, "isotope": "17O", "quadrupole_coupling_size_MHz": 2.86, "highest_NQR_line_MHz": 0.775}, "O8": {"Vzz_1e21_V_per_m2": 2.22, "asymmetry": 0.59, "isotope": "17O", "quadrupole_coupling_size_MHz": 1.38, "highest_NQR_line_MHz": 0.39}, "O9": {"Vzz_1e21_V_per_m2": -5.31, "asymmetry": 0.72, "isotope": "17O", "quadrupole_coupling_size_MHz": 3.29, "highest_NQR_line_MHz": 0.91}, "O10": {"Vzz_1e21_V_per_m2": 1.6, "asymmetry": 0.83, "isotope": "17O", "quadrupole_coupling_size_MHz": 0.988, "highest_NQR_line_MHz": 0.269}, "O11": {"Vzz_1e21_V_per_m2": -5.89, "asymmetry": 0.31, "isotope": "17O", "quadrupole_coupling_size_MHz": 3.65, "highest_NQR_line_MHz": 1.07}, "O12": {"Vzz_1e21_V_per_m2": 5.64, "asymmetry": 0.82, "isotope": "17O", "quadrupole_coupling_size_MHz": 3.49, "highest_NQR_line_MHz": 0.951}, "O13": {"Vzz_1e21_V_per_m2": 5.61, "asymmetry": 0.75, "isotope": "17O", "quadrupole_coupling_size_MHz": 3.48, "highest_NQR_line_MHz": 0.958}, "O14": {"Vzz_1e21_V_per_m2": -3.71, "asymmetry": 0.63, "isotope": "17O", "quadrupole_coupling_size_MHz": 2.3, "highest_NQR_line_MHz": 0.647}, "O15": {"Vzz_1e21_V_per_m2": -2.1, "asymmetry": 0.74, "isotope": "17O", "quadrupole_coupling_size_MHz": 1.3, "highest_NQR_line_MHz": 0.36}, "O16": {"Vzz_1e21_V_per_m2": -5.66, "asymmetry": 0.3, "isotope": "17O", "quadrupole_coupling_size_MHz": 3.51, "highest_NQR_line_MHz": 1.03}, "O17": {"Vzz_1e21_V_per_m2": 4.79, "asymmetry": 0.91, "isotope": "17O", "quadrupole_coupling_size_MHz": 2.96, "highest_NQR_line_MHz": 0.796}, "O18": {"Vzz_1e21_V_per_m2": -4.0, "asymmetry": 0.5, "isotope": "17O", "quadrupole_coupling_size_MHz": 2.48, "highest_NQR_line_MHz": 0.711}, "O19": {"Vzz_1e21_V_per_m2": -7.01, "asymmetry": 0.17, "isotope": "17O", "quadrupole_coupling_size_MHz": 4.34, "highest_NQR_line_MHz": 1.29}, "O20": {"Vzz_1e21_V_per_m2": 3.86, "asymmetry": 0.96, "isotope": "17O", "quadrupole_coupling_size_MHz": 2.39, "highest_NQR_line_MHz": 0.637}, "O21": {"Vzz_1e21_V_per_m2": 7.06, "asymmetry": 0.88, "isotope": "17O", "quadrupole_coupling_size_MHz": 4.37, "highest_NQR_line_MHz": 1.18}, "O22": {"Vzz_1e21_V_per_m2": 6.03, "asymmetry": 0.22, "isotope": "17O", "quadrupole_coupling_size_MHz": 3.73, "highest_NQR_line_MHz": 1.11}, "O23": {"Vzz_1e21_V_per_m2": -5.84, "asymmetry": 0.62, "isotope": "17O", "quadrupole_coupling_size_MHz": 3.62, "highest_NQR_line_MHz": 1.02}, "O24": {"Vzz_1e21_V_per_m2": -1.03, "asymmetry": 0.2, "isotope": "17O", "quadrupole_coupling_size_MHz": 0.64, "highest_NQR_line_MHz": 0.191}, "O25": {"Vzz_1e21_V_per_m2": 0.76, "asymmetry": 0.23, "isotope": "17O", "quadrupole_coupling_size_MHz": 0.468, "highest_NQR_line_MHz": 0.139}, "O26": {"Vzz_1e21_V_per_m2": 7.4, "asymmetry": 0.81, "isotope": "17O", "quadrupole_coupling_size_MHz": 4.58, "highest_NQR_line_MHz": 1.25}, "O27": {"Vzz_1e21_V_per_m2": 2.66, "asymmetry": 0.81, "isotope": "17O", "quadrupole_coupling_size_MHz": 1.65, "highest_NQR_line_MHz": 0.45}, "O28": {"Vzz_1e21_V_per_m2": -6.04, "asymmetry": 0.54, "isotope": "17O", "quadrupole_coupling_size_MHz": 3.74, "highest_NQR_line_MHz": 1.07}, "O29": {"Vzz_1e21_V_per_m2": -2.18, "asymmetry": 0.56, "isotope": "17O", "quadrupole_coupling_size_MHz": 1.35, "highest_NQR_line_MHz": 0.384}, "O30": {"Vzz_1e21_V_per_m2": 2.31, "asymmetry": 0.59, "isotope": "17O", "quadrupole_coupling_size_MHz": 1.43, "highest_NQR_line_MHz": 0.404}, "O31": {"Vzz_1e21_V_per_m2": -2.17, "asymmetry": 0.8, "isotope": "17O", "quadrupole_coupling_size_MHz": 1.34, "highest_NQR_line_MHz": 0.367}, "O32": {"Vzz_1e21_V_per_m2": 2.96, "asymmetry": 0.11, "isotope": "17O", "quadrupole_coupling_size_MHz": 1.83, "highest_NQR_line_MHz": 0.547}, "O33": {"Vzz_1e21_V_per_m2": -1.79, "asymmetry": 0.85, "isotope": "17O", "quadrupole_coupling_size_MHz": 1.11, "highest_NQR_line_MHz": 0.3}}}, "structure": {"cell": {"a": 10.248, "b": 10.281, "c": 10.488, "alpha": 108.45, "beta": 116.67, "gamma": 101.93}, "sites": [["Bi", "1a", 0, 0, 0], ["Bi", "1a", 0.0059, 0.9226, 0.3333], ["Bi", "1a", 0.1036, 0.8092, 0.6952], ["Bi", "1a", 0.1793, 0.6388, 0.3768], ["Bi", "1a", 0.2459, 0.5183, 0.7436], ["Bi", "1a", 0.2762, 0.3974, 0.0684], ["Bi", "1a", 0.3161, 0.2892, 0.4146], ["Bi", "1a", 0.391, 0.2175, 0.772], ["Bi", "1a", 0.42, 0.113, 0.1349], ["Bi", "1a", 0.463, 1.0036, 0.483], ["Bi", "1a", 0.5116, 0.8774, 0.8059], ["Bi", "1a", 0.5788, 0.799, 0.1825], ["Bi", "1a", 0.6782, 0.5944, 0.8863], ["Bi", "1a", 0.6939, 0.5003, 0.2271], ["Bi", "1a", 0.7636, 0.4007, 0.5805], ["Bi", "1a", 0.8085, 0.2874, 0.9508], ["Bi", "1a", 0.9617, 0.103, 0.628], ["W", "1a", 0.0973, 0.71, 0.0374], ["W", "1a", 0.5822, 0.6849, 0.5153], ["W", "1a", 0.8817, 0.2153, 0.2666], ["O", "1a", 0.0489, 0.3205, 0.481], ["O", "1a", 0.0471, 0.9932, 0.7696], ["O", "1a", 0.0584, 0.1342, 0.2449], ["O", "1a", 0.0882, 0.7981, 0.4812], ["O", "1a", 0.1814, 0.9092, 0.0403], ["O", "1a", 0.188, 0.3014, 0.8036], ["O", "1a", 0.218, 0.8287, 0.2884], ["O", "1a", 0.2394, 0.1967, 0.1379], ["O", "1a", 0.2739, 0.6521, 0.6224], ["O", "1a", 0.2702, 0.6756, 0.0602], ["O", "1a", 0.3156, 0.1234, 0.5075], ["O", "1a", 0.3429, 0.965, 0.8388], ["O", "1a", 0.4043, 0.4221, 0.7263], ["O", "1a", 0.3754, 0.5313, 0.3481], ["O", "1a", 0.4486, 0.8072, 0.5428], ["O", "1a", 0.4546, 0.3053, 0.0885], ["O", "1a", 0.4934, 0.7258, 0.9363], ["O", "1a", 0.5019, 0.2171, 0.3921], ["O", "1a", 0.4965, 0.5665, 0.1371], ["O", "1a", 0.5542, 0.1023, 0.7419], ["O", "1a", 0.6731, 0.4005, 0.7214], ["O", "1a", 0.6363, 0.6999, 0.7202], ["O", "1a", 0.6522, 0.3864, 0.9829], ["O", "1a", 0.6914, 0.8184, 0.4868], ["O", "1a", 0.7298, 0.2709, 0.2805], ["O", "1a", 0.6798, 0.5389, 0.4786], ["O", "1a", 0.7683, 0.1136, 0.0283], ["O", "1a", 0.7717, 0.7331, 0.2146], ["O", "1a", 0.8009, 0.0281, 0.2525], ["O", "1a", 0.9382, 0.8066, 0.0477], ["O", "1a", 0.9558, 0.3826, 0.225], ["O", "1a", 0.9741, 0.6189, 0.8162], ["O", "1a", 0.9893, 0.561, 0.0582]], "relaxed_in": "r²SCAN+U (U = 3 eV on W)", "starting_structure": "a calculated one from the Alexandria database"}, "ground_state": {"method": "r²SCAN+U", "program": "dft", "energy_above_hull_meV_per_atom": 53, "magnetic_order": "ferromagnetic", "kind_of_order_is_decided_in_this_method": false}, "notes_on_the_results": {"notes": ["By Löwdin's projections, Bi12's p orbital along the axis of Vzz holds 0.73 electrons, and the two across it 0.52 each on average; Bi15's p orbital along the axis of Vzz holds 0.71 electrons, and the two across it 0.53 each on average; Bi17's p orbital along the axis of Vzz holds 1.42 electrons, and the two across it 0.55 each on average. These counts move charge from anions to cations, so they compare only between sites with like neighbours, and to about 0.03 electron. In our tests such counts followed large changes of a gradient, but not always those of about 10%.", "Where the asymmetry is near 1, Vzz's sign and axis say little.", "The remaining notes are on the crystal's structure and ground state.", "The crystal's relaxation moved far from the starting structure.", "The magnetic order is undecided, since the lowest states are too close to rank with confidence. The spins lie 10.2 Å or more apart and hardly couple, so they would be paramagnetic at all but the lowest temperatures.", "The electrons with a U may settle in several states, and this is the lowest that a search found in this cell.", "The ground state's band edges weren't searched for again with spin–orbit coupling, so its gap with that may be too wide."]}, "run_times": {"this_property": ["r²SCAN+U single point with electric field gradients (53 atoms, 4×4×4 k-mesh, spin-polarised, 800 eV cutoff): 24 min on 32 vCPUs (AMD EPYC).", "r²SCAN+U single point (53 atoms, 4×4×4 k-mesh, spin-polarised): 13 min on 16 vCPUs (AMD EPYC).", "Together these used 16 vCPU-hours."]}}